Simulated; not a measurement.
{"series": "The La–Pt system: Hall coefficients", "what_changes": "the structure, and the share of Pt where the formulas differ", "about": "These values are gathered from the members' own records, and the series may have further members that aren't given here. A pair of members is compared in the methods that have both. The methods disagree on it if two put it in opposite orders, each by more than any stated margin, and it's otherwise too close to tell if one is within that margin. Signs are counted likewise. A percentage is null where the mean size is within the margin. Agreement between methods doesn't show that they're right.", "quantities": [{"quantity": "the mean weak-field Hall coefficient at 295 K, for equal mean free paths, in 1e-10 m³/C", "methods_and_checks": ["Plane-wave PAW DFT, on perfect crystals at zero pressure, some of which may really be disordered, or stable only at another pressure or temperature. The main method is r²SCAN. Every method takes the main one's 0 K lattice. The transport is semiclassical, and the scattering isn't calculated: all states are assumed to have equal paths. The mean is a third of the Hall tensor's trace, and is negative for electrons. Our Hall coefficients missed their lab check, which was fixed beforehand for equal paths. In 15 nonmagnetic compounds at room temperature, two of them silicides and none an aluminide, the main method's differed from the measured ones by a median 59%, with one sign wrong, and 5 of 14 elements' signs were wrong too. For equal times the compounds' differed by 57%, with no sign wrong. With the phonons' own scattering they differed by 39%, with no sign wrong, in the 14 that gave a value. Most of the measurements are of films or were read off figures, and three doubtful ones were left out. Other studies of three of our worst misses, which we looked for only afterwards, differ from those used by up to tenfold and lie nearer to ours, so these figures may overstate our errors up to twofold."], "members": [{"member": "La7Pt3 (P6_3mc)", "note": "In HSE06 the program warned of a possible lower state, with a gap or unpaired spins, though true metals can get that warning too. None was searched for. In r²SCAN its bands' parts of the mean Hall coefficient for equal paths nearly cancel, so unequal scattering could change even its sign. In r²SCAN and PBEsol the Hall tensor's terms change sharply with energy, which our row of energies may not resolve, so at 295 K it may be 10% off or more.", "r²SCAN": 0.116, "PBEsol": -1.2, "LAK": 0.173, "HSE06": -0.397, "r²SCAN with spin–orbit coupling": 4.43}, {"member": "La3Pt2 (R-3)", "note": "In HSE06 the program warned of a possible lower state, with a gap or unpaired spins, though true metals can get that warning too. None was searched for. The mean Hall coefficient's sign depends on the scattering: r²SCAN's for equal paths is the opposite of that for equal times, and so may be wrong. In r²SCAN its bands' parts of the mean Hall coefficient for equal paths nearly cancel, so unequal scattering could change even its sign.", "r²SCAN": -0.52, "PBEsol": -1.6, "LAK": 0.447, "HSE06": -3.27, "r²SCAN with spin–orbit coupling": -5.18}, {"member": "LaPt (Cmcm)", "note": "In HSE06 the program warned of a possible lower state, with a gap or unpaired spins, though true metals can get that warning too. None was searched for.", "r²SCAN": -1.02, "PBEsol": -0.759, "LAK": -1.05, "HSE06": -0.569, "r²SCAN with spin–orbit coupling": -0.911}, {"member": "La3Pt4 (R-3)", "note": "In HSE06 the program warned of a possible lower state, with a gap or unpaired spins, though true metals can get that warning too. None was searched for. The mean Hall coefficient's sign depends on the scattering: r²SCAN's for equal paths is the opposite of that for equal times, and so may be wrong. In r²SCAN its bands' parts of the mean Hall coefficient for equal paths nearly cancel, so unequal scattering could change even its sign.", "r²SCAN": -0.938, "PBEsol": -1.01, "LAK": -1.89, "HSE06": -0.956, "r²SCAN with spin–orbit coupling": -1.31}, {"member": "LaPt2 (Fd-3m)", "r²SCAN": 17.4, "PBEsol": 18.7, "LAK": 16.6, "HSE06": 20.6, "r²SCAN with spin–orbit coupling": 16.1}, {"member": "LaPt5 (P6/mmm)", "note": "In HSE06 the program warned of a possible lower state, with a gap or unpaired spins, though true metals can get that warning too. None was searched for. In r²SCAN its bands' parts of the mean Hall coefficient for equal paths nearly cancel, so unequal scattering could change even its sign. In r²SCAN its ρλ differs 2.1-fold between directions, so a polycrystal's Hall coefficient can lie far from this mean.", "r²SCAN": 1.04, "PBEsol": 0.933, "LAK": 0.982, "HSE06": 0.648, "r²SCAN with spin–orbit coupling": 2.94}], "agreement": {"margin": 0.05, "all methods": {"on_each_member's_sign": {"agree": 4, "disagree": 2}, "on_each_pair's_order": {"agree": 8, "disagree": 7}}, "PBEsol against r²SCAN": {"on_each_member's_sign": {"agree": 5, "disagree": 1}, "on_each_pair's_order": {"agree": 10, "disagree": 5}, "mean_difference": -0.169, "mean_absolute_difference_as_percent_of_the_mean_size": 19.7, "mean_absolute_difference_in_changes_between_members_as_percent_of_their_mean_size": 17.4}, "LAK against r²SCAN": {"on_each_member's_sign": {"agree": 5, "disagree": 1}, "on_each_pair's_order": {"agree": 13, "disagree": 2}, "mean_difference": -0.136, "mean_absolute_difference_as_percent_of_the_mean_size": 13.6, "mean_absolute_difference_in_changes_between_members_as_percent_of_their_mean_size": 12.4}, "HSE06 against r²SCAN": {"on_each_member's_sign": {"agree": 5, "disagree": 1}, "on_each_pair's_order": {"agree": 12, "disagree": 3}, "mean_difference": -0.00367, "mean_absolute_difference_as_percent_of_the_mean_size": 34.8, "mean_absolute_difference_in_changes_between_members_as_percent_of_their_mean_size": 33.5}, "r²SCAN with spin–orbit coupling against r²SCAN": {"on_each_member's_sign": {"agree": 6, "disagree": 0}, "on_each_pair's_order": {"agree": 11, "disagree": 4}, "mean_difference": -0.0015, "mean_absolute_difference_as_percent_of_the_mean_size": 60.2, "mean_absolute_difference_in_changes_between_members_as_percent_of_their_mean_size": 55.7}}}, {"quantity": "the mean weak-field Hall coefficient at 295 K, for equal relaxation times, in 1e-10 m³/C", "methods_and_checks": ["Plane-wave PAW DFT, on perfect crystals at zero pressure, some of which may really be disordered, or stable only at another pressure or temperature. The main method is r²SCAN. Every method takes the main one's 0 K lattice. The transport is semiclassical, and the scattering isn't calculated: all states are assumed to have equal times. The mean is a third of the Hall tensor's trace, and is negative for electrons. Our Hall coefficients missed their lab check, which was fixed beforehand for equal paths. In 15 nonmagnetic compounds at room temperature, two of them silicides and none an aluminide, the main method's differed from the measured ones by a median 59%, with one sign wrong, and 5 of 14 elements' signs were wrong too. For equal times the compounds' differed by 57%, with no sign wrong. With the phonons' own scattering they differed by 39%, with no sign wrong, in the 14 that gave a value. Most of the measurements are of films or were read off figures, and three doubtful ones were left out. Other studies of three of our worst misses, which we looked for only afterwards, differ from those used by up to tenfold and lie nearer to ours, so these figures may overstate our errors up to twofold."], "members": [{"member": "La7Pt3 (P6_3mc)", "note": "In HSE06 the program warned of a possible lower state, with a gap or unpaired spins, though true metals can get that warning too. None was searched for. In r²SCAN its bands' parts of the mean Hall coefficient for equal paths nearly cancel, so unequal scattering could change even its sign. In r²SCAN and PBEsol the Hall tensor's terms change sharply with energy, which our row of energies may not resolve, so at 295 K it may be 10% off or more.", "r²SCAN": 3.14, "PBEsol": 0.631, "LAK": 4.48, "HSE06": 2.11, "r²SCAN with spin–orbit coupling": 8.73}, {"member": "La3Pt2 (R-3)", "note": "In HSE06 the program warned of a possible lower state, with a gap or unpaired spins, though true metals can get that warning too. None was searched for. The mean Hall coefficient's sign depends on the scattering: r²SCAN's for equal paths is the opposite of that for equal times, and so may be wrong. In r²SCAN its bands' parts of the mean Hall coefficient for equal paths nearly cancel, so unequal scattering could change even its sign.", "r²SCAN": 1.85, "PBEsol": 1.26, "LAK": 1.93, "HSE06": -2.5, "r²SCAN with spin–orbit coupling": -3.12}, {"member": "LaPt (Cmcm)", "note": "In HSE06 the program warned of a possible lower state, with a gap or unpaired spins, though true metals can get that warning too. None was searched for.", "r²SCAN": -0.848, "PBEsol": -0.676, "LAK": -0.846, "HSE06": -0.584, "r²SCAN with spin–orbit coupling": -1.04}, {"member": "La3Pt4 (R-3)", "note": "In HSE06 the program warned of a possible lower state, with a gap or unpaired spins, though true metals can get that warning too. None was searched for. The mean Hall coefficient's sign depends on the scattering: r²SCAN's for equal paths is the opposite of that for equal times, and so may be wrong. In r²SCAN its bands' parts of the mean Hall coefficient for equal paths nearly cancel, so unequal scattering could change even its sign.", "r²SCAN": 5.43, "PBEsol": 4.64, "LAK": 5.31, "HSE06": 4.41, "r²SCAN with spin–orbit coupling": 1.22}, {"member": "LaPt2 (Fd-3m)", "r²SCAN": 14.3, "PBEsol": 14.7, "LAK": 13.9, "HSE06": 17.7, "r²SCAN with spin–orbit coupling": 10.9}, {"member": "LaPt5 (P6/mmm)", "note": "In HSE06 the program warned of a possible lower state, with a gap or unpaired spins, though true metals can get that warning too. None was searched for. In r²SCAN its bands' parts of the mean Hall coefficient for equal paths nearly cancel, so unequal scattering could change even its sign. In r²SCAN its ρλ differs 2.1-fold between directions, so a polycrystal's Hall coefficient can lie far from this mean.", "r²SCAN": 1.36, "PBEsol": 1.36, "LAK": 1.32, "HSE06": 1.2, "r²SCAN with spin–orbit coupling": 2.35}], "agreement": {"margin": 0.05, "all methods": {"on_each_member's_sign": {"agree": 5, "disagree": 1}, "on_each_pair's_order": {"agree": 9, "disagree": 6}}, "PBEsol against r²SCAN": {"on_each_member's_sign": {"agree": 6, "disagree": 0}, "on_each_pair's_order": {"agree": 12, "disagree": 3}, "mean_difference": -0.553, "mean_absolute_difference_as_percent_of_the_mean_size": 16.6, "mean_absolute_difference_in_changes_between_members_as_percent_of_their_mean_size": 20.2}, "LAK against r²SCAN": {"on_each_member's_sign": {"agree": 6, "disagree": 0}, "on_each_pair's_order": {"agree": 15, "disagree": 0}, "mean_difference": 0.144, "mean_absolute_difference_as_percent_of_the_mean_size": 7.4, "mean_absolute_difference_in_changes_between_members_as_percent_of_their_mean_size": 10.5}, "HSE06 against r²SCAN": {"on_each_member's_sign": {"agree": 5, "disagree": 1}, "on_each_pair's_order": {"agree": 13, "disagree": 2}, "mean_difference": -0.483, "mean_absolute_difference_as_percent_of_the_mean_size": 38.0, "mean_absolute_difference_in_changes_between_members_as_percent_of_their_mean_size": 48.7}, "r²SCAN with spin–orbit coupling against r²SCAN": {"on_each_member's_sign": {"agree": 5, "disagree": 1}, "on_each_pair's_order": {"agree": 11, "disagree": 4}, "mean_difference": -1.03, "mean_absolute_difference_as_percent_of_the_mean_size": 71.9, "mean_absolute_difference_in_changes_between_members_as_percent_of_their_mean_size": 80.2}}}, {"quantity": "the transverse magnetoresistance at 295 K, in 10 T and for a path of 10 nm, in %", "methods_and_checks": ["Plane-wave PAW DFT, on perfect crystals at zero pressure, some of which may really be disordered, or stable only at another pressure or temperature. The main method is r²SCAN. Every method takes the main one's 0 K lattice. The transport is semiclassical, and the scattering isn't calculated: all states are assumed to have equal paths. It's a mean over three axes at right angles, and has no lab check."], "members": [{"member": "La7Pt3 (P6_3mc)", "note": "In HSE06 the program warned of a possible lower state, with a gap or unpaired spins, though true metals can get that warning too. None was searched for.", "r²SCAN": 5.5, "PBEsol": 5.7, "LAK": 5.4, "HSE06": 5.1, "r²SCAN with spin–orbit coupling": 6.2}, {"member": "La3Pt2 (R-3)", "note": "In HSE06 the program warned of a possible lower state, with a gap or unpaired spins, though true metals can get that warning too. None was searched for.", "r²SCAN": 6.7, "PBEsol": 7.0, "LAK": 6.6, "HSE06": 6.5, "r²SCAN with spin–orbit coupling": 5.6}, {"member": "LaPt (Cmcm)", "note": "In HSE06 the program warned of a possible lower state, with a gap or unpaired spins, though true metals can get that warning too. None was searched for.", "r²SCAN": 1.5, "PBEsol": 1.4, "LAK": 1.5, "HSE06": 1.3, "r²SCAN with spin–orbit coupling": 0.93}, {"member": "La3Pt4 (R-3)", "note": "In HSE06 the program warned of a possible lower state, with a gap or unpaired spins, though true metals can get that warning too. None was searched for.", "r²SCAN": 3.3, "PBEsol": 3.3, "LAK": 3.1, "HSE06": 3.0, "r²SCAN with spin–orbit coupling": 2.9}, {"member": "LaPt2 (Fd-3m)", "r²SCAN": 1.6, "PBEsol": 1.8, "LAK": 1.6, "HSE06": 1.7, "r²SCAN with spin–orbit coupling": 1.4}, {"member": "LaPt5 (P6/mmm)", "note": "In HSE06 the program warned of a possible lower state, with a gap or unpaired spins, though true metals can get that warning too. None was searched for.", "r²SCAN": 3.5, "PBEsol": 3.4, "LAK": 3.5, "HSE06": 3.5, "r²SCAN with spin–orbit coupling": 2.6}], "agreement": {"margin": 0.01, "all methods": {"on_each_member's_sign": {"agree": 6, "disagree": 0}, "on_each_pair's_order": {"agree": 13, "disagree": 2}}, "PBEsol against r²SCAN": {"on_each_member's_sign": {"agree": 6, "disagree": 0}, "on_each_pair's_order": {"agree": 15, "disagree": 0}, "mean_difference": 0.0833, "mean_absolute_difference_as_percent_of_the_mean_size": 4.1, "mean_absolute_difference_in_changes_between_members_as_percent_of_their_mean_size": 8.2}, "LAK against r²SCAN": {"on_each_member's_sign": {"agree": 6, "disagree": 0}, "on_each_pair's_order": {"agree": 15, "disagree": 0}, "mean_difference": -0.0667, "mean_absolute_difference_as_percent_of_the_mean_size": 1.8, "mean_absolute_difference_in_changes_between_members_as_percent_of_their_mean_size": 3.7}, "HSE06 against r²SCAN": {"on_each_member's_sign": {"agree": 6, "disagree": 0}, "on_each_pair's_order": {"agree": 15, "disagree": 0}, "mean_difference": -0.167, "mean_absolute_difference_as_percent_of_the_mean_size": 5.4, "mean_absolute_difference_in_changes_between_members_as_percent_of_their_mean_size": 9.0}, "r²SCAN with spin–orbit coupling against r²SCAN": {"on_each_member's_sign": {"agree": 6, "disagree": 0}, "on_each_pair's_order": {"agree": 13, "disagree": 2}, "mean_difference": -0.412, "mean_absolute_difference_as_percent_of_the_mean_size": 17.5, "mean_absolute_difference_in_changes_between_members_as_percent_of_their_mean_size": 29.7}}}]}